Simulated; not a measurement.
{"formula": "Ca2PBr", "space_group": "R-3m", "property": "refractive index and optical absorption", "method": {"name": "r²SCAN+rVV10 by independent particles, moved to HSE06's gap, without excitons, local fields, phonons or spin–orbit coupling", "program": "dft", "known_error": "In our tests on 54 crystals with direct gaps over 1.2 eV, it missed the refractive index measured below the gap by 3% on average, while Abbe numbers were about a quarter too high, and absorption near the edge was often only half the measured."}, "notes": ["The onsets share the error of HSE06's gap. In our tests on 150 semiconductors to which it gave 1 to 4 eV, HSE06 missed the measured gap by 0.3 eV on average, and was up to about 1 eV too narrow in ionic ones.", "Coordinates of k are in the reciprocal axes of the conventional cell.", "The remaining notes are on the crystal's structure and ground state.", "The gap in r²SCAN+rVV10 is typically 20 to 30% too narrow, by our tests."], "structure": {"cell": {"a": 4.207, "c": 20.867}, "sites": [["Ca", "6c", 0, 0, 0.2649], ["P", "3a", 0, 0, 0], ["Br", "3b", 0, 0, 0.5]], "relaxed_in": "r²SCAN+rVV10", "starting_structure": "a calculated one, made by putting other elements into a structure from the Materials Project or the Crystallography Open Database and relaxing it with the learned potential PET-OMat"}, "values": {"refractive_index_at_long_wavelengths": 2.29, "electronic_permittivity": 5.23, "refractive_index_at_589_nm": 2.49, "refractive_index_at_589_nm_by_polarisation": {"across c": 2.52, "along c": 2.42}, "birefringence_at_long_wavelengths": 0.039, "birefringence_at_589_nm": 0.099, "abbe_number": null, "onset_of_direct_absorption_at_1_per_μm_eV": 2.65, "onset_above_band_gap_eV": 0.35, "onset_of_direct_absorption_at_10_per_μm_eV": 2.94, "direct_absorption_at_589_nm_per_μm": 0, "efficiency_of_an_ideal_solar_cell_0.5_μm_thick_by_direct_absorption_percent": 8.1}, "ground_state": {"method": "r²SCAN+rVV10", "program": "dft", "energy_above_hull_meV_per_atom": 0, "magnetic_order": "none"}, "notes_on_the_results": {"notes": ["Every transition is moved up by 0.54 eV, which makes the least direct gap 2.65 eV, as in HSE06. The band gap in HSE06 is 2.30 eV, and without phonons nothing is absorbed between the two.", "The transition across r²SCAN+rVV10's least direct gap, at the zone-boundary point k = (0, 0.5, 1), is weak: its Kane energy 2|p|²/m is 1.00 eV, as a mean over polarisations (1.5 across c and 0.00 along c). The first transition at that point whose mean Kane energy is 1 eV or more lies 1.81 eV higher.", "Some polarisation reaches 1 per μm at 2.65 eV, and at 2.88 eV all of them do, a spread of 0.23 eV. By axis, it is first reached at 2.65 eV across c and 2.88 eV along c.", "Up to 10 eV, the mean ε₂, smoothed by 0.1 eV, has peaks of 4.3 at 3.5 eV, 7.4 at 4.6 eV, 6.4 at 7.0 eV and 4.7 at 8.2 eV.", "The mean index rises by 0.2549 from 656 to 486 nm, for an Abbe number of 5.9, which doesn't count, since the crystal absorbs at or near those wavelengths.", "Sunlight (AM1.5G) offers 9.0 mA/cm² above the band gap of 2.30 eV, of which a film 500 nm thick on a mirror, with no reflection at its front, absorbs 4.5 by direct transitions. With only the radiative loss of a perfect absorber with that gap, a film's efficiency would be 8.1%. With so indirect a gap a real film also absorbs with a phonon's help, as silicon does, and could be far more efficient."]}, "run_times": {"this_property": ["HSE06 single point with band energies (4 atoms, 108 k-points, bands at 2 k-points): 17 s on 16 vCPUs (Intel Xeon).", "r²SCAN+rVV10 single point with independent-particle optics (4 atoms, 196 k-points, 46 bands, k·p interpolation between the k-points): 16 s on 4 vCPUs (AMD EPYC).", "r²SCAN+rVV10 single point with independent-particle optics (4 atoms, 196 k-points, 1 k-point for the optics, 18 empty bands): 8 s on 4 vCPUs (AMD EPYC).", "Together these used 6.1 vCPU-minutes."]}}